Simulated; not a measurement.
{"formula": "YCuMgTe3", "space_group": "P2_1/m", "property": "Seebeck coefficient against doping and temperature", "of": {"carriers": "holes"}, "method": {"name": "Boltzmann equation at a constant relaxation time, on HSE06's bands with spin–orbit coupling, as our own script fitted them to its levels and r²SCAN's", "program": "The DFT code and BoltzTraP2 26.3.1", "known_error": "In our tests on 16 doped crystals with gaps under 1 eV in r²SCAN, it missed 66 measured coefficients by 20 μV/K in the median, and nine in ten by under 70. Our checks add no k-points between the lines that a note describes, so a value can occasionally be off by several times what they show, above all where many bands cross near an edge, as in a supercell."}, "notes": ["Each mass is that of one parabolic band with as many holes and the same conductivity or Seebeck coefficient. Those are of the holes alone, and count the undoped crystal's own among them.", "The values without an axis are for grains of all orientations side by side. In so low a symmetry the axes are the conductivity's principal ones, which are found anew at each doping and temperature.", "While one sign of carrier conducts, the coefficient depends on how the relaxation time changes with energy, and not on its length. The second set of values has scattering in proportion to the density of states, which in doped crystals missed measurements by more, nearly always falling short, and sometimes had the wrong sign.", "The highest power factor is sought among the dopings of 10¹⁷ to 10²¹ per cm³ that give the coefficient the carriers' own sign, and leave the Fermi level within 0.5 eV of the gap.", "Doping only moves the Fermi level in the static crystal's bands, which is crude at 10²¹ per cm³. Phonon drag and polarons are left out, and whether the crystal can be so doped or so heated isn't calculated.", "The remaining notes are on the crystal's structure and ground state.", "r²SCAN+rVV10 puts Cu's and Ag's filled d levels too high, so such a compound's gap is typically 0.6 to 1.1 eV too narrow, and can close."], "caution": "Some of these results are doubtful; see the notes after them.", "structure": {"cell": {"a": 8.207, "b": 4.079, "c": 9.642, "beta": 100.1}, "sites": [["Y", "2e", 0.1862, 0.25, 0.2743], ["Cu", "2e", 0.063, 0.25, 0.5702], ["Mg", "2e", 0.6619, 0.25, 0.1592], ["Te", "2e", 0.0822, 0.25, 0.8454], ["Te", "2e", 0.5947, 0.25, 0.8518], ["Te", "2e", 0.7399, 0.25, 0.4745]], "relaxed_in": "r²SCAN+rVV10", "starting_structure": "a calculated one from the Alexandria database"}, "values": {"net_doping_per_cm3": [1e+18, 1e+19, 1e+20, 1e+21], "seebeck_coefficient_microvolt_per_K": {"300 K": [407, 219, 82, 11], "600 K": [512, 317, 144, 34], "900 K": [507, 374, 190, 60]}, "seebeck_coefficient_with_scattering_by_density_of_states_microvolt_per_K": {"300 K": [345, 159, 36, -15], "600 K": [440, 245, 78, -16], "900 K": [424, 300, 118, -9]}, "seebeck_coefficient_by_axis_microvolt_per_K": {"best conducting": {"300 K": [409, 220, 85, -2], "600 K": [515, 320, 148, 13], "900 K": [534, 376, 190, 37]}, "second": {"300 K": [397, 209, 68, 87], "600 K": [492, 297, 124, 131], "900 K": [311, 371, 198, 151]}, "third": {"300 K": [404, 216, 77, 71], "600 K": [502, 307, 129, 96], "900 K": [492, 363, 182, 117]}}, "conductivity_over_relaxation_time_1e18_per_ohm_m_s": {"300 K": [0.08, 0.78, 6.6, 27], "600 K": [0.068, 0.66, 5.9, 27], "900 K": [0.061, 0.55, 5.0, 26]}, "conductivity_over_relaxation_time_by_axis_1e18_per_ohm_m_s": {"best conducting": {"300 K": [0.19, 1.8, 16, 67], "600 K": [0.16, 1.6, 14, 64], "900 K": [0.15, 1.3, 12, 59]}, "second": {"300 K": [0.029, 0.28, 2.0, 7.7], "600 K": [0.022, 0.21, 1.7, 9.7], "900 K": [0.019, 0.16, 1.4, 11]}, "third": {"300 K": [0.023, 0.22, 1.8, 5.2], "600 K": [0.018, 0.18, 1.5, 6.2], "900 K": [0.018, 0.14, 1.2, 6.7]}}, "undoped_seebeck_coefficient_microvolt_per_K": {"600 K": -18, "900 K": -33}, "undoped_seebeck_coefficient_with_scattering_by_density_of_states_microvolt_per_K": {"600 K": -106, "900 K": -106}, "undoped_seebeck_coefficient_by_axis_microvolt_per_K": {"best conducting": {"600 K": 266, "900 K": 163}, "second": {"600 K": -662, "900 K": -489}, "third": {"600 K": 249, "900 K": 143}}, "undoped_conductivity_over_relaxation_time_1e18_per_ohm_m_s": {"600 K": 0.00082, "900 K": 0.025}, "undoped_conductivity_over_relaxation_time_by_axis_1e18_per_ohm_m_s": {"best conducting": {"600 K": 0.0015, "900 K": 0.047}, "second": {"600 K": 0.00075, "900 K": 0.022}, "third": {"600 K": 0.0002, "900 K": 0.0058}}, "undoped_carriers_of_each_sign_per_cm3": {"600 K": 5900000000000000.0, "900 K": 2.1e+17}, "fermi_level_below_the_valence_band_top_eV": {"300 K": [-0.06, 0.01, 0.13, 0.41], "600 K": [-0.18, -0.05, 0.1, 0.4], "900 K": [-0.32, -0.15, 0.06, 0.38]}, "conductivity_mass_in_electron_masses": {"300 K": [0.35, 0.36, 0.43, 1.1], "600 K": [0.42, 0.42, 0.48, 1.1], "900 K": [0.51, 0.51, 0.57, 1.1]}, "seebeck_mass_in_electron_masses": {"300 K": [0.51, 0.52, 0.62, 0.37], "600 K": [0.58, 0.58, 0.62, 0.56], "900 K": [0.61, 0.61, 0.63, 0.68]}, "highest_power_factor_over_relaxation_time_1e10_W_per_m_K2_s": {"300 K": 4.6, "600 K": 12, "900 K": 18}, "doping_at_that_power_factor_per_cm3": {"300 K": 5e+19, "600 K": 1e+20, "900 K": 1e+20}, "seebeck_coefficient_at_that_power_factor_microvolt_per_K": {"300 K": 112, "600 K": 146, "900 K": 165}, "gap_of_these_bands_eV": 0.88}, "ground_state": {"method": "r²SCAN+rVV10", "program": "dft", "energy_above_hull_meV_per_atom": 28, "magnetic_order": "none"}, "notes_on_the_results": {"notes": ["The bands are r²SCAN's, corrected by a fit to HSE06's own levels at 38 k-points. Near the edges the fit misses a point that is left out of it by about 3 meV, on average.", "The bands have a gap of 0.88 eV, against a gap of 0.52 eV in r²SCAN with spin–orbit coupling. HSE06 was made self-consistent on a thin k-mesh, which can widen a narrow gap by about 0.05 eV.", "Within 0.3 eV of their top, the valence bands have maxima at Γ (one valley).", "The sums count the calculated bands' states within 1.2 eV of the band edges, with BoltzTraP2's limit on the Fermi function's argument (fd._FD_XMAX) set to 60. For the second set, our script finds the mean squared velocity at each energy in bins of 0.005 meV, on up to eight randomly shifted k-meshes.", "BoltzTraP2 interpolated the bands from 965 k-points that symmetry leaves distinct, and misses further points near the edges by about 1 meV. The crystal's lattice planes lie up to 9.5 Å apart, so each k-point near a band edge was put on a line of 16 across the zone, at right angles to those planes. As a check, the sums were repeated with lines of half as many, and with a Fourier series that is smoother from one line to the next, each time with other random shifts. That changes the given tables of Seebeck coefficients and conductivities by 1% or less, with a coefficient's size taken as at least 86 μV/K and at most 500.", "The undoped crystal's own electrons and holes change the coefficient by 10 μV/K or more up to 10¹⁸ per cm³ at 900 K, and the second set's often at heavier doping and lower temperature too. Those values hang on the gap, and on giving electrons and holes the same relaxation time.", "The undoped values hang on the gap, and the coefficient above all on the assumption that electrons and holes have the same relaxation time. At 600 K they hold only for a perfect crystal, since a real one's defects can outnumber so few carriers. At 300 K so few carriers cross the gap that they aren't given."]}, "run_times": {"this_property": ["r²SCAN single point, 2 runs (12 atoms): 9 s (30 k-points) and 22 s (120 k-points) on 4 vCPUs (AMD EPYC).", "r²SCAN single point with band energies (12 atoms, 84 k-points, bands at 141 k-points): 22 s on 16 vCPUs (AMD EPYC).", "r²SCAN single point with band energies, 2 runs (12 atoms, 84 k-points): 16 s (bands at 10 k-points) and 22 s (bands at 21 k-points) on 4 vCPUs (AMD EPYC).", "r²SCAN+SOC single point with band energies, 9 runs (12 atoms, 60 k-points): from 14 s (bands at 18 k-points) to 54 s (bands at 68 k-points) on 16 vCPUs, summing to 5.3 min.", "Gaussian-process model of a hybrid's correction to the bands, 3 runs: 1 s each on 4 vCPUs (AMD EPYC), summing to 3 s.", "HSE06+SOC single point with band energies, 3 runs (12 atoms, 12 k-points, light settings): from 64 s to 2.3 min (both of those: bands at 9 k-points) on 32 vCPUs, summing to 5.1 min.", "r²SCAN+SOC single point with band energies, 8 runs (12 atoms, 60 k-points, bands at 86 k-points): 43 s to 2.4 min each on 16 vCPUs (Intel Xeon), summing to 12 min.", "BoltzTraP2, band interpolation and Boltzmann transport, 3 runs (12 atoms, 8 bands): from 16 s to 33 s (both of those: 965 irreducible k-points) on 4 vCPUs (AMD EPYC), summing to 74 s.", "BoltzTraP2, band interpolation and search for valleys (12 atoms, 8 bands, 283 irreducible k-points): 9 s on 4 vCPUs (AMD EPYC).", "Together these used 7.5 vCPU-hours."]}}